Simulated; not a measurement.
{"formula": "SrPS4", "space_group": "P-1", "property": "refractive index and optical absorption", "method": {"name": "r²SCAN+rVV10 by independent particles, moved to HSE06's gap, without excitons, local fields, phonons or spin–orbit coupling", "program": "dft", "known_error": "In our tests on 54 crystals with direct gaps over 1.2 eV, it missed the refractive index measured below the gap by 3% on average, while Abbe numbers were about a quarter too high, and absorption near the edge was often only half the measured."}, "notes": ["Local fields, which are strong in a molecule or a molecular ion, would lower the index most along its bonds, and can halve the birefringence.", "The onsets share the error of HSE06's gap. In our tests on 150 semiconductors to which it gave 1 to 4 eV, HSE06 missed the measured gap by 0.3 eV on average, and was up to about 1 eV too narrow in ionic ones.", "Coordinates of k are in the reciprocal axes of the conventional cell.", "The remaining notes are on the crystal's structure and ground state.", "The gap in r²SCAN+rVV10 is typically 20 to 30% too narrow, by our tests."], "values": {"refractive_index_at_long_wavelengths": 2.2, "electronic_permittivity": 4.86, "refractive_index_at_589_nm": 2.3, "refractive_index_at_589_nm_by_polarisation": {"at 38° from c": 2.22, "nearly perpendicular to the bc plane": 2.25, "at 45° from b": 2.41}, "birefringence_at_long_wavelengths": 0.16, "birefringence_at_589_nm": 0.193, "abbe_number": 17, "onset_of_direct_absorption_at_1_per_μm_eV": 3.53, "onset_above_band_gap_eV": 0.46, "onset_of_direct_absorption_at_10_per_μm_eV": 4.25, "direct_absorption_at_589_nm_per_μm": 0, "efficiency_of_an_ideal_solar_cell_0.5_μm_thick_by_direct_absorption_percent": 1.0}, "structure": {"cell": {"a": 6.188, "b": 6.975, "c": 7.587, "alpha": 81.8, "beta": 86.6, "gamma": 66.59}, "sites": [["Sr", "2i", 0.1704, 0.236, 0.2793], ["P", "2i", 0.2091, 0.2168, 0.7544], ["S", "2i", 0.0828, 0.6813, 0.0974], ["S", "2i", 0.2561, 0.9545, 0.6453], ["S", "2i", 0.2805, 0.4379, 0.5899], ["S", "2i", 0.4898, 0.8658, 0.078]], "relaxed_in": "r²SCAN+rVV10", "starting_structure": "a calculated one from the Alexandria database"}, "ground_state": {"method": "r²SCAN+rVV10", "program": "dft", "energy_above_hull_meV_per_atom": 61, "magnetic_order": "none"}, "notes_on_the_results": {"notes": ["Every transition is moved up by 0.79 eV, which makes the least direct gap 3.44 eV, as in HSE06. The band gap in HSE06 is 3.07 eV, and without phonons nothing is absorbed between the two.", "The transition across r²SCAN+rVV10's least direct gap, at the zone-boundary point k = (0, 0.5, 0), is weak: its Kane energy 2|p|²/m is 0.14 eV, as a mean over polarisations. The first transition at that point whose mean Kane energy is 1 eV or more lies 1.65 eV higher.", "Some polarisation reaches 1 per μm at 3.50 eV, and at 3.68 eV all of them do, a spread of 0.18 eV. The first polarisation lies at 43° from c and the last at 28° from b, 66° apart.", "Up to 10 eV, the mean ε₂, smoothed, has peaks of 5.2 at 5.5 eV and 7.2 at 7.9 eV.", "The mean indices, the absorption, its onsets and the efficiency are from n and k averaged over the three principal polarisations, whose permittivities are the eigenvalues of the complex tensor. The electronic permittivity is the mean of those eigenvalues in the static limit, and so needn't be the mean index squared.", "Sunlight (AM1.5G) offers 1.5 mA/cm² above the band gap of 3.07 eV, of which a film 500 nm thick on a mirror, with no reflection at its front, absorbs 0.4 by direct transitions. With only the radiative loss of a perfect absorber with that gap, a film's efficiency would be 1.0%. With so indirect a gap a real film also absorbs with a phonon's help, as silicon does, and could be far more efficient."]}, "run_times": {"this_property": ["HSE06 single point with band energies (12 atoms, 48 k-points, bands at 6 k-points): 24 s on 16 vCPUs (AMD EPYC).", "r²SCAN+rVV10 single point with independent-particle optics, 2 runs (12 atoms, 64 k-points): 13 s (1 k-point for the optics, 35 empty bands) and 2.2 min (65 empty bands) on 16 vCPUs (AMD EPYC).", "Together these used 45 vCPU-minutes."]}}